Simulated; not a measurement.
{"formula": "CuTiSn2S5", "space_group": "Cmc2_1", "property": "Bader charges", "method": {"name": "r²SCAN+rVV10, with Bader's analysis of the density", "program": "our DFT code", "known_error": "In our tests on over 100 crystals, our DFT code's and VASP's mean charges of an element differed by 0.01 e in the median, and by about 0.3 e at most, in perchlorates, where our DFT code's match a calculation with all the electrons."}, "notes": ["Sites are numbered by element in the order of the structure's list, and are given only where an element's atoms differ by 0.05 e or more.", "A Bader charge is not an oxidation state: in a salt it's usually smaller, and in an alloy it also counts how the atoms share the space.", "Our own script averages the atoms' charges, and gives any maximum of the density on a bond between two like atoms of a non-metal or metalloid to those atoms.", "Electrons between the atoms, as in an electride, count as an atom's unless the density has a maximum there.", "The values leave out spin–orbit coupling."], "caution": "The crystal's structure or ground state is in some doubt; see the notes after the results.", "structure": {"cell": {"a": 3.623, "b": 16.453, "c": 12.204}, "sites": [["Cu", "4a", 0, 0.0812, 0], ["Ti", "4a", 0, 0.2918, 0.4323], ["Sn", "4a", 0, 0.3841, 0.795], ["Sn", "4a", 0, 0.3983, 0.17], ["S", "4a", 0, 0.0181, 0.1652], ["S", "4a", 0, 0.1372, 0.4399], ["S", "4a", 0, 0.2116, 0.06], ["S", "4a", 0, 0.225, 0.7873], ["S", "4a", 0, 0.4345, 0.3901]], "relaxed_in": "r²SCAN+rVV10", "starting_structure": "a calculated one from the Alexandria database"}, "values": {"mean_charges_e": {"Cu": 0.54, "Ti": 1.82, "Sn": 1.2, "S": -0.95}, "charges_of_unlike_sites_e": {"Sn1": 1.29, "Sn2": 1.11, "S1": -0.91, "S2": -0.95, "S3": -0.94, "S4": -1.01, "S5": -0.95}, "mean_basin_volumes_Å3": {"Cu": 12.6, "Ti": 9.1, "Sn": 20.4, "S": 23.9}}, "ground_state": {"method": "r²SCAN+rVV10", "program": "our DFT code", "energy_above_hull_meV_per_atom": 79, "magnetic_order": "none"}, "notes_on_the_results": {"notes": ["The remaining notes are on the crystal's structure and ground state.", "The crystal's relaxation moved far from the starting structure.", "The crystal's strongest bonds, judged by their lengths, formed layers before its relaxation, and now form a three-dimensional network."]}, "run_times": {"this_property": ["Our DFT code, r²SCAN+rVV10 single point with Bader charges (18 atoms, 240 k-points): 31 s on 16 vCPUs (AMD EPYC)."]}}